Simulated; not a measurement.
{"formula": "Ho2O2Se", "space_group": "P-3m1", "property": "band gap under pressure", "method": {"name": "r²SCAN, from cells of slightly less and more volume with the shape and atoms relaxed, at 0 K", "program": "our DFT code", "known_error": "In our tests of r²SCAN on nine mostly stiff crystals without moments, the gap's dE/d ln V was on average 1.0 eV from the measured one and its dE/dP 7 meV per GPa, though a soft crystal's error per GPa can be many times that; none of those tests used our PAW files with 4f in the core."}, "notes": ["With 4f held in the core, the band edges are those of the other electrons, and the real crystal may have a 4f level between them.", "The remaining notes are on the crystal's structure and ground state.", "Ho is calculated as trivalent, with its 4f electrons held in the core, so their moment and levels are left out. Its PAW file is pslibrary's, regenerated with an added f projector that was set by agreement with VASP.", "The gap in r²SCAN is usually too narrow, but the 4f levels that are left out, above all Pr's and Tb's, can really lie inside a wide gap, and make the real one narrower still."], "structure": {"cell": {"a": 3.8, "c": 6.754}, "sites": [["Ho", "2d", "1/3", "2/3", 0.2915], ["O", "2d", "1/3", "2/3", 0.6253], ["Se", "1a", 0, 0, 0]], "relaxed_in": "r²SCAN", "starting_structure": "a measured one from the Crystallography Open Database"}, "values": {"gap_slope_with_pressure_meV_per_GPa": 12.7, "gap_slope_with_log_volume_eV": -1.59, "least_direct_gap_slope_with_log_volume_eV": -3.28, "hydrostatic_bulk_modulus_GPa": 125}, "ground_state": {"method": "r²SCAN", "program": "our DFT code", "energy_above_hull_meV_per_atom": 0, "band_gap_eV": 2.53, "magnetic_order_without_4f_moments": "none"}, "notes_on_the_results": {"notes": ["With 2% less and more volume (steps of 0.02 in ln V), and the shape and atoms relaxed, the pressure changes by +2.61 and −2.39 GPa, which is a bulk modulus of 125 GPa. Each 1% of volume changes a by 0.33% and c by 0.33%.", "The r²SCAN gap changes by +31 meV when squeezed and by −33 meV when stretched, so dE/d ln V is −1.59 eV and dE/dP is 12.7 meV per GPa.", "The least direct gap changes by +63 meV when squeezed and by −68 meV when stretched, so its dE/d ln V is −3.28 eV and its dE/dP is 26.2 meV per GPa.", "The remaining notes are on the crystal's structure and ground state.", "An estimate puts this formula's other structure higher. It rests on a stored DFT result in VASP's r²SCAN+rVV10, shifted by a fit to the scale of our DFT code's r²SCAN. Only the shift depends on a structure that a learned potential relaxed."]}, "run_times": {"this_property": ["Our DFT code, r²SCAN relaxation in a fixed cell, 5 runs (5 atoms, 576 k-points): from 13 s (2 steps) to 35 s (4 steps) on 4 vCPUs (AMD EPYC), summing to 1.9 min.", "Our DFT code, r²SCAN single point with band energies, 3 runs (5 atoms, 144 k-points, bands at 52 k-points): 6 to 7 s each on 4 vCPUs (AMD EPYC), summing to 20 s.", "Together these used 8.9 vCPU-minutes."]}}